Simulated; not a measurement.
{"formula": "Ba2CeAg5S6", "space_group": "C2/m", "property": "effective masses", "method": {"name": "r²SCAN without spin–orbit coupling or phonons, as the bare bands' conductivity masses, averaged over each edge's carriers at 300 K", "program": "The DFT code and BoltzTraP2 26.3.1", "known_error": "We have no test on magnets or on bands as narrow as its holes', whose masses depend strongly on the functional, and whose real carriers often hop as small polarons."}, "notes": ["A carrier's mass is the harmonic mean over directions.", "The distance to the next band is the least at one k-point, among the states within 0.1 eV of the edge.", "A density-of-states mass is that of one band with both spins which would hold as many carriers.", "The moments are held in their order, which a real crystal may have lost at 300 K. Another order, even of nearly the same energy, can halve or double a heavy mass.", "Values are capped at 50 mₑ. A heavier mass is only rough, and the interpolation's noise can make it far too light.", "Coordinates of k are in the reciprocal axes of the conventional cell.", "The remaining notes are on the crystal's structure and ground state.", "r²SCAN leaves the 4f electron of trivalent Ce at the Fermi level, which can make an insulator a metal. A partly filled 4f shell has several states in r²SCAN, and a calculation can end in one that is up to 0.1 eV per atom above the lowest.", "Beside the open 4f shell of trivalent Ce, Eu or Yb, the gap in r²SCAN usually opens at the 4f levels, and was 4 to 8 times too narrow in our tests on five oxides.", "r²SCAN can choose the wrong magnetic order, or give one to a crystal that really has none."], "caution": "Some of these results are doubtful; see the notes after them.", "values": {"electron_mass_mₑ": 1.1, "electron_masses_by_direction_mₑ": {"at 12° from a": 0.68, "along b": 1.0, "at 12° from the normal to the ab plane": 3.3}, "electron_density_of_states_mass_mₑ": 0.68, "effective_density_of_conduction_states_at_300_K_per_cm3": 1.4e+19, "conduction_bottom_at": "zone-boundary point k = (1, 0, −0.5)", "distance_to_the_next_conduction_band_of_its_spin_eV": 0.25, "distance_to_the_conduction_bottom_of_the_other_spin_eV": 0.11, "hole_mass_mₑ": "over 50", "hole_masses_by_direction_mₑ": {"along b": 46, "at 13° from [10−1]": "over 50", "at 24° from the normal to the ab plane": "over 50"}, "hole_density_of_states_mass_mₑ": 16, "effective_density_of_valence_states_at_300_K_per_cm3": 1.5e+21, "valence_top_at": "zone-boundary point k = (0.5, 0.5, 0)", "distance_to_the_next_valence_band_of_its_spin_eV": 0.91, "distance_to_the_valence_top_of_the_other_spin_eV": 0.94}, "structure": {"cell": {"a": 14.004, "b": 4.252, "c": 11.244, "beta": 94.79}, "sites": [["Ag", "2a", 0, 0, 0], ["Ag", "4i", 0.0194, 0, 0.2533], ["Ag", "4i", 0.3562, 0, 0.0371], ["Ba", "4i", 0.2515, 0, 0.7078], ["Ce", "2d", 0, 0.5, 0.5], ["S", "4i", 0.1307, 0, 0.4489], ["S", "4i", 0.1583, 0, 0.0998], ["S", "4i", 0.4141, 0, 0.2594]], "relaxed_in": "r²SCAN", "starting_structure": "a calculated one, made by putting other elements into a structure from the Materials Project or the Crystallography Open Database and relaxing it with the learned potential PET-OMat"}, "ground_state": {"method": "r²SCAN", "program": "dft", "energy_above_hull_meV_per_atom": 0, "magnetic_order": "ferromagnetic", "kind_of_order_is_decided_in_this_method": false}, "notes_on_the_results": {"notes": ["Holes, whose edge lies at the zone-boundary point k = (0.5, 0.5, 0): 45.8 mₑ along b, 1100 at 13° from [10−1] and 3400 at 24° from the normal to the ab plane, with a harmonic mean of 130. Their density-of-states mass, that of one band with both spins which would hold as many carriers as all their valleys do, is 15.6 mₑ. At the edge's own wavevector, the next band of its spin lies 1.45 eV lower. Among the states within 0.1 eV of the edge, that vertical distance falls to about 0.91 eV. The other spin's edge lies about 0.94 eV lower.", "HSE06 puts the valence top at Γ, so the holes' masses may differ from these.", "The gap of these bands, 0.75 eV, is well under HSE06's, 2.24, so their edges may be other states than the real ones, or have other shapes.", "The conduction band may be cerium's 4f, which r²SCAN misplaces.", "The remaining notes are on the crystal's structure and ground state.", "The magnetic order is undecided, since the lowest states are too close to rank with confidence.", "The gap depends on the order: in r²SCAN and on the same k-points, another state, with opposed spins and no net moment, has a gap that is 0.07 eV wider."]}, "run_times": {"this_property": ["r²SCAN single point with band energies, 6 runs (14 atoms, 120 k-points, spin-polarised): from 88 s (bands at 50 k-points) to 2.8 min (bands at 320 k-points) on 16 vCPUs (Intel Xeon), summing to 12 min.", "BoltzTraP2, band interpolation and Boltzmann transport (14 atoms, 6 bands, 323 irreducible k-points): 4 s on 4 vCPUs (AMD EPYC).", "Together these used 3.3 vCPU-hours."]}}